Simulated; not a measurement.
{"formula": "Sc3P2", "space_group": "Pnma", "property": "surface energy and work function", "of": {"face": "(1 0 1)", "termination": "Sc, with Sc at 0.44 Å and ScP2 at 1.14 Å beneath it as cut"}, "method": {"name": "r²SCAN on a slab", "program": "dft", "known_error": "In our r²SCAN tests on four faces of Fe and Ni, work functions were 0.25 to 1.0 eV too low, and Fe's mean surface energy matched measurement; other magnets' are untested."}, "notes": ["The slab was started in the crystal's magnetic order, and no other was tried at the face.", "The surface stress is rough: in our test on one face of a metal, it went from 0.8 to 1.9 N/m with the mesh and the thickness.", "The cut breaks 26.3 Sc–Sc (3.20 to 3.41 Å) and 18.8 Sc–P (2.69 to 3.18 Å) bonds per nm², for the two new faces together.", "The slab is bare and stoichiometric. A learned potential (PET-OMat) chose its cut and starting positions, from which r²SCAN relaxed it. A reconstruction may have been missed, and no other thickness was tried."], "caution": "The crystal's structure or ground state is in some doubt; see the notes after the results.", "structure": {"cell": {"a": 10.166, "b": 3.724, "c": 10.05}, "sites": [["Sc", "4c", 0.0463, 0.25, 0.133], ["Sc", "4c", 0.2241, 0.25, 0.8006], ["Sc", "4c", 0.3743, 0.25, 0.0622], ["P", "4c", 0.3137, 0.25, 0.4979], ["P", "4c", 0.4886, 0.25, 0.8204]], "relaxed_in": "r²SCAN", "starting_structure": "a calculated one from the Materials Project", "slab": {"atoms": 40, "thickness_A": 14.3, "surface_cell": {"a": 3.72, "b": 14.3, "gamma": 90.0}}}, "values": {"surface_energy_J_per_m2": 1.35, "work_function_eV": 3.0, "tensile_surface_stress_averaged_over_directions_N_per_m": 0.7, "outer_atoms_move_out_from_slab_middle_A": {"Sc": -0.11}}, "ground_state": {"method": "r²SCAN", "program": "dft", "energy_above_hull_meV_per_atom": 19, "magnetic_order": "ferromagnetic", "kind_of_order_is_decided_in_this_method": false}, "notes_on_the_results": {"notes": ["The remaining notes are on the crystal's structure and ground state.", "The crystal lies 19 meV per atom above another structure of this formula, one from the Materials Project in space group Pnma too but with its atoms arranged differently.", "The magnetic order is undecided, since the lowest states are too close to rank with confidence. DFT often gives a metal weak moments that the real one lacks, so this one's may not be real."]}, "run_times": {"this_property": ["The learned potential PET-OMat, first guess at the structure, which DFT may not use (20 atoms): 9 s on 4 vCPUs (AMD EPYC).", "The learned potential PET-OMat, screening and relaxations of candidate slabs, 4 runs: from 46 s (at most 96 atoms, 1 face) to 3.5 min (at most 96 atoms, 12 faces) on 16 vCPUs, summing to 6.9 min.", "r²SCAN relaxation in a fixed cell, 3 runs (40 atoms, spin-polarised, cell with vacuum): from 2.0 min (40 k-points, 5 steps) to 5.2 min (40 k-points, 6 steps) on 16 vCPUs, summing to 9.3 min.", "r²SCAN single point, 6 runs (spin-polarised): from 51 s (20 atoms, 630 k-points) to 5.3 min (40 atoms, 90 k-points, cell with vacuum) on 16 vCPUs (AMD EPYC), summing to 14 min.", "Together these used 7.9 vCPU-hours.", "These runs were for 3 cuts of its faces together."]}}